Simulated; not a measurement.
{"formula": "K2TiS3", "space_group": "C2/c", "property": "lattice thermal conductivity", "of": {"temperature_K": 600}, "method": {"name": "the phonons' Boltzmann equation with three-phonon, four-phonon and isotope scattering, and wave-like tunnelling between branches, on forces from r²SCAN+rVV10", "program": "The DFT code, phono3py 4.13 and FourPhonon 1.3, with our own scripts for the force constants", "known_error": "In our tests near 300 K, some in PBEsol, crystals that were too anharmonic for this method or had imaginary modes came out at 0.3 to 4 times the measured value."}, "notes": ["The crystal is taken as perfectly ordered, and any mixing of its elements on one kind of site, as in a solid solution, would usually lower the conductivity, and greatly if their masses differ widely.", "An element's sites are numbered in the order in which the structure lists them.", "Wavevectors q are in the reciprocal axes of the conventional cell.", "The remaining notes are on the crystal's structure and ground state.", "The gap in r²SCAN+rVV10 is typically 20 to 30% too narrow, by our tests."], "caution": "Some of these results are doubtful; see the notes after them.", "structure": {"cell": {"a": 11.555, "b": 8.312, "c": 6.493, "beta": 93.18}, "sites": [["K", "8f", 0.1576, 0.1659, 0.2234], ["Ti", "4e", 0, 0.5849, 0.25], ["S", "4e", 0, 0.8505, 0.25], ["S", "8f", 0.1398, 0.4862, 0.4999]], "relaxed_in": "r²SCAN+rVV10", "starting_structure": "a calculated one from the Materials Project"}, "values": {"conductivity_W_per_m_K": null}, "ground_state": {"method": "r²SCAN+rVV10", "program": "dft", "energy_above_hull_meV_per_atom": 0, "magnetic_order": "none"}, "notes_on_the_results": {"notes": ["The conductivity isn't settled, since at 600 K the calculated widths of its phonons are on average 21.3% of their frequencies, counting none as over 100%, and we trust this perturbation theory only up to 8%. Without four-phonon scattering, whose calculated rates are unsure once they are so high, the mean width would be 13.2%. The fitted force constants give no imaginary phonon.", "The solution itself came to 0.62 W/(m K), as a mean over directions. That and the figures below may be far off, and count as no values. In our tests, crystals that were too anharmonic mostly came out at 0.4 to 0.9 times their measured conductivities, but CuI at 4 times. The force constants were fitted to the forces in 118 randomly displaced supercells, with Born charges found by perturbation theory with r²SCAN.", "By direction, the solution came to 0.39 W/(m K) along a, 0.51 along b and 0.96 along c.", "The heat capacity is 1.56 MJ/(m³ K). In displacements as large as classical thermal motion's, the cubic forces are 28% of the harmonic ones. The strongest bonds set that figure, which says little of a loosely held atom. Over all the modes, most of which carry little heat, the phonons' widths are on average 21.3% of their frequencies, and would be 13.2% without four-phonon scattering. Four-phonon collisions make 31% of the scattering of those that carry the heat.", "Half of the heat is carried by phonons below 188 cm⁻¹, and nine tenths below 325, in a spectrum that reaches 500 and whose widest gap runs from 423 to 455. Half is carried by free paths of over 1.2 nm, in modes that hold 1.7% of the heat capacity. Half is carried by phonons that are faster than 2.9 km/s, and half by those that live longer than 0.24 ps. These medians follow whichever modes still carry the heat, so more scattering can raise them. Those figures are of the mean over directions. In the worst one, half of the heat is carried by modes that hold 0.29% of the heat capacity, and the carriers' velocities have a median component that way of 2.0 km/s, and their lifetimes a median of 0.53 ps. In the best, those are 1.5%, 3.0 km/s and 0.23 ps.", "By frequency, in steps of 50 cm⁻¹ from zero, the shares of the heat are 30, 9, 6, 7, 2, 26, 13 and 3%, with 3% above 400. By branch, counted from the lowest at each wavevector, the first 6 carry 8, 13, 11, 2, 2 and 1%, and the other 30 together 63%.", "These are the 8 modes with the largest shares of the heat on this mesh of 770 wavevectors, each with its number of equivalent wavevectors, its frequency, speed and lifetime, and their joint share: branch 3 at q = (1/5, 0, 0), ×2, 24 cm⁻¹, 4.1 km/s, 5.5 ps, 2.0%; branch 3 at q = (0, 1/7, 0), ×2, 28 cm⁻¹, 4.9 km/s, 3.8 ps, 2.0%; branch 3 at q = (0, 0, 1/11), ×2, 26 cm⁻¹, 5.2 km/s, 3.8 ps, 1.7%; branch 29 at q = (0, 1/7, 1/11), ×4, 306 cm⁻¹, 17 km/s, 0.22 ps, 1.4%; branch 29 at q = (1/5, 1/7, −1/11), ×4, 294 cm⁻¹, 16 km/s, 0.24 ps, 1.4%; branch 2 at q = (1/5, 0, 0), ×2, 11 cm⁻¹, 2.0 km/s, 14 ps, 1.3%; branch 2 at q = (1/5, 0, 1/11), ×2, 22 cm⁻¹, 3.2 km/s, 6.8 ps, 1.2%; branch 3 at q = (0, 1/7, 1/11), ×4, 38 cm⁻¹, 5.0 km/s, 1.4 ps, 1.2%. The modes nearest Γ also stand for the longer waves that the mesh misses, so their shares, and those of the lowest frequencies, depend on the mesh. The four-phonon rates are sampled at random, so the lifetime and share of a mode that is scattered mostly that way can be far off.", "It would be 32% higher without four-phonon scattering, the same with one isotope of each element, and 1% lower by relaxation times, which treat every collision as resisting the flow. Tunnelling between modes gives 49% of it, or 0.31 W/(m K), which is left out of the shares of the heat above. Our own correction for the longest sound waves, which phono3py's mesh samples poorly, gives 4% of the conductivity. In grains of 100 nm, whose walls scatter every phonon, it is 0.61 W/(m K), or 98% as much. That includes 0.31 W/(m K) of tunnelling, which was calculated again with the walls' scattering added to the modes' widths. Of the heat in those grains, tunnelling aside, half is carried below 193 cm⁻¹ and nine tenths below 326, and the lowest three branches carry 30%. With tunnelling, the conductivity within such a grain is 0.38 W/(m K) along a, 0.50 along b and 0.95 along c. Tunnelling isn't calculated again for the mean values without four-phonon scattering and with one isotope of each element, but is held at 0.31 W/(m K).", "By the fitted force constants, the lowest optical mode at Γ is 53 cm⁻¹, with 74% of its kinetic energy on S (53% on S1 and 21% on S2) and 24% on K; and the lowest mode of the waves that double the cell, at q = (1/2, 1/2, 1/2), is 22 cm⁻¹, with 55% of its kinetic energy on S (37% on S1 and 19% on S2) and 37% on K. Under 40 cm⁻¹ the fit can be off by tens of cm⁻¹, and can hide a weak instability. A mode can be low because its atoms are heavy, so these shares needn't show which atom is held most loosely.", "At 600 K its phonons are strongly damped. Heat then also shifts their frequencies, which is left out, and can change the value by a third or more.", "A separate calculation of its harmonic spectrum, by frozen waves, found no imaginary mode at its own wavevectors."]}, "run_times": {"this_property": ["Drawing of randomly displaced supercells: 1 s on 4 vCPUs (AMD EPYC).", "r²SCAN+rVV10 single point, 122 runs: from 7 s (48 atoms, 4 k-points) to 26 s (60 atoms, 2×2×2 k-mesh) on 16 vCPUs, summing to 26 min.", "r²SCAN DFPT permittivity and Born charges with their ground state (12 atoms, 80 k-points, further k-points of its own for the field's response): 35 s on 16 vCPUs (AMD EPYC).", "phono3py and FourPhonon, phonon Boltzmann transport with three-phonon scattering and randomly sampled four-phonon processes, after a fit of force constants to given forces (12 atoms, 770 three-phonon q-points): 5.9 min on 16 vCPUs (AMD EPYC).", "Together these used 8.5 vCPU-hours."]}}